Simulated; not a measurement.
{"formula": "La10ZnSi5", "space_group": "Fmm2", "property": "electric field gradients and quadrupole couplings", "method": {"name": "r²SCAN", "program": "dft", "known_error": "These runs use the DFT code's usual PAW data, as the ground state did."}, "notes": ["The gradients are for atoms at rest. Vzz is the tensor's principal value of largest size. A coupling is the size of eQVzz/h, for the isotope's tabulated quadrupole moment Q (Stone, IAEA, INDC(NDS)-0833, 2021). A site's number counts its element's sites in the structure's order.", "The gradients are those of the magnetic state, whose order, uneven filling of the orbitals or slight distortion can give a site a gradient or an asymmetry that the structure's symmetry forbids. Where it makes a site's atoms differ, the largest is given. An NQR line leaves out the hyperfine field of that order, which would split it.", "The remaining notes are on the crystal's structure and ground state.", "r²SCAN can give a metal moments that are too large, or that the real one lacks, and can choose the wrong order."], "caution": "Some of these results are doubtful; see the notes after them.", "structure": {"cell": {"a": 11.326, "b": 14.063, "c": 11.444}, "sites": [["La", "8c", 0, 0.1497, 0], ["La", "8c", 0, 0.1503, 0.3459], ["La", "8d", 0.2547, 0, 0.9249], ["La", "16e", 0.1809, 0.1477, 0.6786], ["Zn", "4a", 0, 0, 0.5668], ["Si", "4a", 0, 0, 0.7935], ["Si", "8b", 0.25, 0.25, 0.4263], ["Si", "8d", 0.1111, 0, 0.1728]], "relaxed_in": "r²SCAN", "starting_structure": "a guess, made by putting other elements into another crystal's structure, and relaxing or resizing it with learned potentials"}, "values": {"sites": {"La1": {"Vzz_1e21_V_per_m2": 11.6, "asymmetry": 0.44, "Vzz_axis": "at 35° to its shortest bond (to Si)", "isotope": "139La", "quadrupole_coupling_size_MHz": 57.9, "highest_NQR_line_MHz": 12.2}, "La2": {"Vzz_1e21_V_per_m2": 11.6, "asymmetry": 0.35, "Vzz_axis": "at 43° to its shortest bond (to Si)", "isotope": "139La", "quadrupole_coupling_size_MHz": 57.8, "highest_NQR_line_MHz": 12.2}, "La3": {"Vzz_1e21_V_per_m2": 8.67, "asymmetry": 0.81, "Vzz_axis": "along b (towards a neighbouring Si)", "isotope": "139La", "quadrupole_coupling_size_MHz": 43.2, "highest_NQR_line_MHz": 8.61}, "La4": {"Vzz_1e21_V_per_m2": 11.5, "asymmetry": 0.19, "Vzz_axis": "at 61° to its shortest bond (to Si)", "isotope": "139La", "quadrupole_coupling_size_MHz": 57.3, "highest_NQR_line_MHz": 12.2}, "Zn": {"Vzz_1e21_V_per_m2": 1.81, "asymmetry": 0.84, "isotope": "67Zn", "quadrupole_coupling_size_MHz": 5.34, "highest_NQR_line_MHz": 1.45}, "Si1": {"Vzz_1e21_V_per_m2": 1.25, "asymmetry": 0.42}, "Si2": {"Vzz_1e21_V_per_m2": -0.3, "asymmetry": 0.31}, "Si3": {"Vzz_1e21_V_per_m2": 3.0, "asymmetry": 0.21}}}, "ground_state": {"method": "r²SCAN", "program": "dft", "energy_above_hull_meV_per_atom": 9, "magnetic_order": "ferromagnetic", "kind_of_order_is_decided_in_this_method": false}, "notes_on_the_results": {"notes": ["At Zn, Si1, Si2 and Si3, a coarser mesh of k-points may change the gradient by up to a quarter, or by 0.04 × 10²¹ V/m² where it is small.", "Where the asymmetry is near 1, Vzz's sign and axis say little.", "The remaining notes are on the crystal's structure and ground state.", "The magnetic order is undecided, since the lowest states are too close to rank with confidence."]}, "run_times": {"this_property": ["r²SCAN single point with electric field gradients (16 atoms, 432 k-points, spin-polarised): 10 min on 16 vCPUs (Intel Xeon).", "r²SCAN single point with electric field gradients on a coarser k-mesh as a check (16 atoms, 6×6×6 k-mesh, spin-polarised): 14 min on 4 vCPUs (Intel Xeon).", "Together these used 3.6 vCPU-hours."]}}